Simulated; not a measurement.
{"formula": "Y6CoSb2", "space_group": "P-62m", "property": "Mössbauer parameters", "of": {"nucleus": "121Sb"}, "method": {"name": "r²SCAN+rVV10", "program": "dft", "known_error": "In our tests its isomer shifts missed 16 measured ones by 0.5 mm/s on average, and its quadrupole couplings missed 83 measured ones of various elements, three of them Sb's, by 10% in the median."}, "notes": ["The parameters are for atoms at rest. Velocities are for the γ ray of 37.13 keV. The coupling is eQVzz, for the ground level's tabulated quadrupole moment Q of −543 mb (Stone, IAEA, INDC(NDS)-0833, 2021).", "The hyperfine field rests on the calculated magnetic order, leaves out its orbital and dipolar parts, and isn't given as a value. At Sb in Pd₂MnSb it was 15% too large (Phys. Rev. C 13, OSTI 7362589).", "The isomer shift is against InSb, from the density at the nucleus by a straight line that is fitted to the measured shifts of 16 sites. In our tests that line put InSb itself at +0.47 mm/s, and not at zero. How well it ranks similar crystals hasn't been tested.", "Spin–orbit coupling is left out, which can move the gradients at and beside Sb. In our tests it moved some heavy elements' by next to nothing, and Bi's in Bi₂Se₃ by over half.", "The gradients are those of the magnetic state, whose order, uneven filling of the orbitals or slight distortion can give a site a gradient or an asymmetry that the structure's symmetry forbids.", "The remaining notes are on the crystal's structure and ground state.", "r²SCAN puts the magnetic metals Cr, Fe and Co too low in energy beside many of their compounds, so one that has been made can seem unstable, most of all where that element is among its competing phases.", "r²SCAN+rVV10 can give a metal moments that are too large, or that the real one lacks, and can choose the wrong order."], "values": {"sites": {"Sb": {"isomer_shift_mm_per_s": 1.75, "quadrupole_coupling_mm_per_s": 1.15, "Vzz_1e21_V_per_m2": -2.62, "asymmetry": 0, "Vzz_axis": "along c", "contact_hyperfine_field_T": null}}}, "structure": {"cell": {"a": 8.227, "c": 4.12}, "sites": [["Y", "3f", 0.4017, 0, 0], ["Y", "3g", 0.7612, 0, 0.5], ["Co", "1a", 0, 0, 0], ["Sb", "2d", "1/3", "2/3", 0.5]], "relaxed_in": "r²SCAN+rVV10", "starting_structure": "a calculated one from the Open Quantum Materials Database"}, "ground_state": {"method": "r²SCAN+rVV10", "program": "dft", "energy_above_hull_meV_per_atom": 19, "magnetic_order": "ferromagnetic"}, "notes_on_the_results": {"notes": ["At Sb the calculation gives a contact hyperfine field of +4.3 T, counted as positive along the crystal's net spin moment.", "By Löwdin's projections, Sb's valence shell holds 1.50 s and 3.94 p electrons, of which the p orbital along the axis of Vzz holds 1.33 electrons, and the two across it 1.31 each on average. These counts move charge from anions to cations, so they compare only between sites with like neighbours, and to about 0.03 electron. In our tests an imbalance of under 0.2 electron followed the gradient poorly. In a few test crystals an s electron was worth about −19 mm/s of shift, and a p electron +1."]}, "run_times": {"this_property": ["r²SCAN+rVV10 single point with electric field gradients, 2 runs (9 atoms, spin-polarised): 49 s (1,024 k-points) and 2.0 min (2,000 k-points) on 16 vCPUs (AMD EPYC).", "r²SCAN+rVV10 single point (9 atoms, 432 k-points, spin-polarised): 59 s on 16 vCPUs (AMD EPYC).", "Together these used 61 vCPU-minutes."]}}